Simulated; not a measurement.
{"formula": "CuNb2S4", "space_group": "P3m1", "property": "relaxed structure and formation energy", "method": {"name": "r²SCAN+rVV10", "program": "dft", "known_error": "On layered crystals in our tests, it missed measured formation enthalpies by 0.08 eV per atom and volumes by 1.9% on average. Its competing phases and elements may have used one too. Put on one zero, their energies agreed within 0.13 meV per atom in nine of ten, but about one magnetic run in fifty ended in another state."}, "notes": ["A learned potential took the relaxation's first steps, and DFT finished it. No distortion of lower symmetry was looked for, except any that an order of spins or orbitals brings, so the crystal may be unstable against one.", "The hull is built from a list of measured and predicted phases of these elements, in the same method. Most of those were relaxed by a learned potential and then loosely by DFT, which in a few left the potential's cell as it was.", "In our tests the cohesive energies of 22 transition metals missed by 0.4 eV per atom on average, and a compound carries its elements' errors in proportion.", "The states at the Fermi level are averaged over about 0.1 eV.", "A label such as Nb1 counts that element's sites, in the structure's order.", "The formation energy is relative to fcc Cu, bcc Nb and orthorhombic S₈.", "The relaxed crystal is itself among the listed phases, one from the Materials Project."], "caution": "Some of these results are doubtful; see the notes after them.", "values": {"formation_energy_eV_per_atom": -1.109, "energy_above_hull_meV_per_atom": 33, "cohesive_energy_eV_per_atom": 5.39, "band_gap_eV": 0.0, "states_at_fermi_level_per_eV_per_atom": 0.36, "unenhanced_sommerfeld_coefficient_mJ_per_K2_per_mol_of_atoms": 0.84, "density_g_per_cm3": 5.05, "volume_Å3_per_atom": 17.75, "magnetic_order": "ferromagnetic", "kind_of_order_is_decided_in_this_method": false, "net_moment_μB_per_formula_unit": 0.16, "dimensions_of_bonding": 2, "is_polar": true, "nearest_neighbours_Å": {"Cu–S": 2.18, "Nb–S": 2.46}, "neighbours": {"Cu": "4 S (1 at 2.18 and 3 at 2.31 Å) and 1 Nb at 2.85 Å [CuS₄, with angles of 94 and 123°]", "Nb1": "6 S (3 at 2.47 and 3 at 2.52 Å), 1 Cu at 2.85 Å and 6 Nb at 3.37 Å [NbS₆ trigonal prism]", "Nb2": "6 S (3 at 2.46 and 3 at 2.49 Å) and 6 Nb at 3.37 Å [NbS₆ trigonal prism]", "S1 and S4": "3 Nb at 2.46 to 2.47 Å", "S2": "1 Cu at 2.18 Å and 3 Nb at 2.49 Å", "S3": "3 Cu at 2.31 Å and 3 Nb at 2.52 Å"}, "shortest_distances_of_other_pairs_Å": {"Cu–Cu": 3.37}, "lowest_mixture_of_other_formulas": [{"formula": "Cu2Nb3S6", "space_group": "Cmc2_1", "share_of_atoms": 0.629, "formation_energy_eV_per_atom": -1.112, "structure_is_from": "our own calculations"}, {"formula": "CuNb4S8", "space_group": "P6_3/mmc", "share_of_atoms": 0.371, "formation_energy_eV_per_atom": -1.187, "structure_is_by_analogy": true}], "energy_above_that_mixture_meV_per_atom": 31}, "structure": {"cell": {"a": 3.367, "c": 12.651}, "sites": [["Cu", "1a", 0, 0, 0], ["Nb", "1a", 0, 0, 0.2254], ["Nb", "1b", "1/3", "2/3", 0.7044], ["S", "1a", 0, 0, 0.5852], ["S", "1a", 0, 0, 0.8277], ["S", "1b", "1/3", "2/3", 0.0985], ["S", "1b", "1/3", "2/3", 0.3455]], "relaxed_in": "r²SCAN+rVV10", "before_relaxation": {"source": "a calculated one from the Materials Project", "space_group": "P3m1", "cell": {"a": 3.393, "c": 12.799}, "sites": [["Cu", "1a", 0, 0, 0], ["Nb", "1a", 0, 0, 0.2232], ["Nb", "1b", "1/3", "2/3", 0.7065], ["S", "1a", 0, 0, 0.5886], ["S", "1a", 0, 0, 0.8288], ["S", "1b", "1/3", "2/3", 0.0968], ["S", "1b", "1/3", "2/3", 0.3418]]}}, "notes_on_the_results": {"notes": ["Through its 4 S, Cu shares a face with 1 Nb, and corners with 6 Cu (Cu–S–Cu 94°) and 9 Nb. Through its 6 S, Nb1 shares a face with 1 Cu, edges with 6 Nb, and corners with 6 Cu. Through its 6 S, Nb2 shares edges with 6 Nb, and corners with 3 Cu.", "The strongest bonds, judged by their lengths, form layers, and the shortest contact between those is S–S at 3.60 Å.", "The crystal lies 33 meV per atom above another structure of this formula, one from our own calculations in space group Cm. That structure has a formation energy of −1.142 eV per atom and 18.0 Å³ per atom, and is listed with 7 atoms in its primitive cell. On its own mesh of k-points, that structure's gap is zero in r²SCAN+rVV10.", "The magnetic order is undecided, since the lowest states are too close to rank with confidence. DFT often gives a metal weak moments that the real one lacks, so this one's may not be real."]}, "run_times": {"relaxation_and_ground_state": ["r²SCAN+rVV10 single point, 4 runs (7 atoms): from 5 s (98 k-points, spin-polarised) to 22 s (450 k-points, spin-polarised, light settings) on 4 vCPUs (AMD EPYC), summing to 60 s.", "r²SCAN+rVV10 single point, 5 runs (spin-polarised, light settings): from 9 s (7 atoms, 576 k-points) to 32 s (14 atoms, 288 k-points) on 16 vCPUs (AMD EPYC), summing to 88 s.", "r²SCAN+rVV10 relaxation, 2 runs (7 atoms, spin-polarised): 49 s (363 k-points, 7 steps) and 53 s (900 k-points, 4 steps) on 4 vCPUs (Intel Xeon).", "r²SCAN+rVV10 relaxation (7 atoms, 900 k-points, 4 steps): 12 s on 16 vCPUs (AMD EPYC).", "r²SCAN+rVV10 single point with band energies (7 atoms, 900 k-points, bands at 192 k-points, spin-polarised): 21 s on 16 vCPUs (AMD EPYC).", "Together these used 43 vCPU-minutes."]}}